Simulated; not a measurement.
{"formula": "Sr6Sb2AsS", "space_group": "P2_1/c", "property": "magnetic ground state among collinear orders", "method": {"name": "r²SCAN+rVV10", "program": "dft", "known_error": "On metals with no moment on V to Ni or in an f shell in our tests, it told rightly whether a magnet has a net moment or is an antiferromagnet in 4 of 7, gave moments to 7 of 18 that have no magnetic order, and made weak magnets' moments several times too large. Its competing phases and elements may have used any of our builds. Put on one zero, their energies agreed within 0.13 meV per atom in nine of ten, but about one magnetic run in fifty ended in another state."}, "notes": ["The moments are spins alone, and a site's is that within a sphere whose radius is about 0.4 of its atom's shortest bond.", "A label such as Sr1 counts that element's sites, in the structure's order.", "The values with spin–orbit coupling rest on a further run, with no atom moved and the spins started along c. All the others leave it out.", "The polarisation is averaged over about 0.1 eV."], "caution": "Some of these results are doubtful; see the notes after them.", "values": {"magnetic_order": "ferromagnetic", "kind_of_order_is_decided_in_this_method": false, "net_moment_μB_per_formula_unit": 0.99, "magnetisation_T": 0.032, "site_moments_μB": {"Sr1": 0.03}, "spin_polarisation_at_fermi_level_percent": 96, "with_spin_orbit": {"net_spin_moment_μB_per_formula_unit": 0.97}, "without_it_on_the_same_k_points": {"net_spin_moment_μB_per_formula_unit": 0.97}, "list_of_orders": [{"order": "parallel spins", "energy_meV_per_magnetic_atom": 0}, {"order": "no moments", "energy_meV_per_magnetic_atom": 17.0}]}, "structure": {"cell": {"a": 7.571, "b": 8.561, "c": 13.359, "beta": 124.38}, "sites": [["Sr", "4e", 0.1202, 0.0494, 0.252], ["Sr", "4e", 0.2416, 0.6898, 0.0621], ["Sr", "4e", 0.3888, 0.1886, 0.0646], ["Sb", "4e", 0.2892, 0.0955, 0.7478], ["As", "2a", 0, 0, 0], ["S", "2d", 0.5, 0, 0.5]], "relaxed_in": "r²SCAN+rVV10", "starting_structure": "a calculated one from the Alexandria database"}, "ground_state": {"method": "r²SCAN+rVV10", "program": "dft", "energy_above_hull_meV_per_atom": 108}, "notes_on_the_results": {"notes": ["A rougher run with slight opposed spins ended close enough in energy to parallel spins that those may not be the lowest, so the kind of order isn't decided.", "By their coarse meshes of k-points, the list's energies can be several meV off.", "DFT often gives a metal weak moments that the real one lacks, so this one's may not be real.", "This is the lowest state found from 11 collinear starts. The list's distances and energies, per Sr or As atom, are from rougher runs with fewer k-points, on the structure relaxed from parallel spins. With the two compared states relaxed and with the full k-points, the best other state lies 16.7 meV per Sr or As atom higher. Most of the moment lies outside the spheres of the atoms that count as magnetic, so these energies aren't couplings between those atoms' spins. One rougher run, whose opposed spins are slight within the atomic spheres, ended 4.5 meV per Sr or As atom above parallel spins, and isn't counted among the other states. So parallel spins may lead by less or not at all.", "It isn't a half-metal: the minority spin has a gap of 1.32 eV, but the Fermi level lies 0.08 eV above it."]}}